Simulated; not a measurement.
{"formula": "Y4Pt2Ag", "space_group": "R-3m", "property": "plasma frequency and Fermi velocity", "method": {"name": "r²SCAN", "program": "The DFT code and BoltzTraP2 26.3.1", "known_error": "In our tests on 28 metals, its plasma frequencies missed the measured ones by 13% in the median and were mostly too high, most of all in the magnets Fe and FeSn, at 1.7 and 2.6 times the measured."}, "notes": ["BoltzTraP2 interpolated the bands from 396 irreducible k-points. The sums over the Fermi surface are at 300 K, without spin–orbit coupling. The plasma frequency is Drude's, unscreened. All electrons are taken to have one mean free path λ, which isn't calculated. Correlations that make electrons heavier are left out."], "structure": {"cell": {"a": 4.944, "c": 24.053}, "sites": [["Y", "6c", 0, 0, 0.1277], ["Y", "6c", 0, 0, 0.3784], ["Pt", "6c", 0, 0, 0.2494], ["Ag", "3a", 0, 0, 0]], "relaxed_in": "r²SCAN", "starting_structure": "a calculated one from the Alexandria database"}, "values": {"plasma_frequency_eV": 3.67, "rms_fermi_velocity_1e5_m_per_s": 4.42, "resistivity_times_mean_free_path_1e-16_ohm_m2": 16.6, "lowest_plasma_frequency_eV": 3.63, "highest_plasma_frequency_eV": 3.76, "resistivity_times_mean_free_path_along_best_axis_1e-16_ohm_m2": 15.9, "resistivity_times_mean_free_path_along_worst_axis_1e-16_ohm_m2": 17.0}, "ground_state": {"method": "r²SCAN", "program": "dft", "energy_above_hull_meV_per_atom": 55, "magnetic_order": "none"}, "notes_on_the_results": {"notes": ["The plasma frequency is 3.63 eV in the ab plane and 3.76 along c, with a root mean square of 3.67. On their own k-mesh, these sums have 0.64 states per eV and atom at the Fermi level.", "The resistivity times λ is 17.0 × 10⁻¹⁶ Ω m² in the ab plane and 15.9 along c, with a harmonic mean of 16.6."]}, "run_times": {"this_property": ["r²SCAN single point with band energies, 2 runs (7 atoms, 256 k-points): 13 s (bands at 58 k-points) and 17 s (bands at 132 k-points) on 4 vCPUs (AMD EPYC).", "r²SCAN single point with band energies, 3 runs (7 atoms, 256 k-points): from 9 s to 10 s (both of those: bands at 320 k-points) on 16 vCPUs (AMD EPYC), summing to 28 s.", "BoltzTraP2, band interpolation and Boltzmann transport, 3 runs (7 atoms, 4 bands): from 4 s (58 irreducible k-points) to 5 s (396 irreducible k-points) on 4 vCPUs (AMD EPYC), summing to 13 s.", "Together these used 10 vCPU-minutes."]}}